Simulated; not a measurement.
{"formula": "TiPdPtGa", "space_group": "I-4m2", "property": "magnetic ground state among collinear orders", "method": {"name": "r²SCAN", "program": "dft", "known_error": "On metals with no moment on V to Ni or in an f shell in our tests, it told rightly whether a magnet has a net moment or is an antiferromagnet in 4 of 7, gave moments to 7 of 18 that have no magnetic order, and made weak magnets' moments several times too large. Its competing phases and elements may have used any of our builds. Put on one zero, their energies agreed within 0.13 meV per atom in nine of ten, but about one magnetic run in fifty ended in another state."}, "notes": ["The moments are spins alone, and a site's is that within a sphere whose radius is about 0.4 of its atom's shortest bond.", "The values with spin–orbit coupling rest on a further run, with no atom moved and the spins started along c. All the others leave it out.", "The polarisation is averaged over about 0.1 eV.", "r²SCAN can give a metal moments that are too large, or that the real one lacks, and can choose the wrong order."], "caution": "Some of these results are doubtful; see the notes after them.", "structure": {"cell": {"a": 4.025, "c": 7.368}, "sites": [["Ti", "2a", 0, 0, 0], ["Pd", "2c", 0, 0.5, 0.25], ["Pt", "2d", 0, 0.5, 0.75], ["Ga", "2b", 0, 0, 0.5]], "relaxed_in": "r²SCAN", "starting_structure": "a calculated one from the Alexandria database"}, "values": {"magnetic_order": "ferromagnetic", "kind_of_order_is_decided_in_this_method": true, "net_moment_μB_per_formula_unit": 0.92, "magnetisation_T": 0.18, "site_moments_μB": {"Ti": 0.43, "Pd": 0.21, "Pt": 0.14, "Ga": 0.05}, "spin_polarisation_at_fermi_level_percent": 42, "with_spin_orbit": {"sizes_of_spin_moments_μB": {"Ti": 0.42, "Pd": 0.2}, "net_spin_moment_μB_per_formula_unit": 0.9}, "without_it_on_the_same_k_points": {"sizes_of_spin_moments_μB": {"Ti": 0.43, "Pd": 0.21}, "net_spin_moment_μB_per_formula_unit": 0.92}, "list_of_orders": [{"order": "parallel spins", "energy_meV_per_magnetic_atom": 0}, {"order": "spins opposed in all of the Ti–Ti pairs at 4.02 Å, half at 4.66 Å and none at 5.69 Å (no moment on Pd)", "energy_meV_per_magnetic_atom": 25}, {"order": "spins opposed in half of the Ti–Ti pairs at 4.02 Å, half at 4.66 Å and half at 5.69 Å (0.1 μB on Pd)", "energy_meV_per_magnetic_atom": 32}, {"order": "spins opposed in none of the Ti–Ti pairs at 4.02 Å, all at 4.66 Å and none at 5.69 Å (no moment on Pd)", "energy_meV_per_magnetic_atom": 32}]}, "ground_state": {"method": "r²SCAN", "program": "dft", "energy_above_hull_meV_per_atom": 42}, "notes_on_the_results": {"notes": ["By their coarse meshes of k-points, the list's energies can be several meV off.", "This is the lowest state found from 11 collinear starts. The list's distances and energies, per Ti, are from rougher runs with fewer k-points, on the structure relaxed from parallel spins. With the two compared states relaxed and with the full k-points, the best other state lies 25 meV per Ti higher. The list leaves out further states, from +49 up."]}}